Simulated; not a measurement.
{"formula": "Mg14ZnNiO16", "space_group": "P4/mmm", "property": "phonon spectrum", "method": {"name": "harmonic phonons by finite displacements in r²SCAN+U", "program": "The DFT code for the forces and phonopy 4.13 for the interpolation, with our own scripts for the force constants and sums", "known_error": "In our tests of r²SCAN on magnetic insulators, mostly with a U, the highest optical frequency at Γ, without any longitudinal shift, was typically 1% from the measured one and at worst 35% (17 crystals), and the entropy, which lacks the spins' part, up to 22% too low (4)."}, "notes": ["The force constants are from frozen waves at 8 distinct wavevectors, on a superlattice that is at least 8 Å across.", "Its magnetic state has less symmetry than its space group, as has any distortion that comes with it, which can split modes, and where it makes two kinds of one named point, the softer is listed.", "The LO–TO splitting is from Born charges and ε∞ found by perturbation theory with PBEsol+U, on the crystal as relaxed in PBEsol+U, with a U of 6.2 eV on Ni, so the longitudinal modes and the highest frequency are less sure than the rest.", "The optical frequencies at Γ are without the shift of the longitudinal modes.", "On a superlattice under 10 Å across the displacements may be off by 5% or more, since it has few of the long waves on which they rest.", "The sums over the modes are given whether or not the crystal survives to each temperature, and leave out anharmonicity, thermal expansion and the spins' part.", "But for a few atoms, the crystal's cell is nearly 16 copies of a smaller one.", "The smaller cell's bands and phonon branches are folded into this one's zone, so a gap may be direct, or a state or mode lie at Γ, only by that folding.", "An instability between the calculated wavevectors could be missed, as could a weak one to a uniform strain.", "The Debye temperature is that of a Debye spectrum with the same mean frequency, and can lie far from the usual one, which rests on the sound waves.", "The dispersion's lines are in the reciprocal axes of the conventional cell, and run from Γ up to the wave that doubles the primitive cell. A point with * is interpolated, which is least sure for the lowest branches, and can make a real mode imaginary. At ζ = 0 the longitudinal modes have their shift for that direction. On a superlattice under 10 Å across, a low mode with * can be off by half or more, as one was in our test of HfVGe. The moments make some equivalent directions unlike. Each line is only one of those, and its indices don't say which. Only the lowest and the highest modes are listed, and … stands for the rest.", "The remaining notes are on the crystal's structure and ground state.", "In our tests on oxides of divalent Mn or Ni, the gap in r²SCAN with a U was mostly too narrow, by up to 1.8 eV.", "r²SCAN+U can choose the wrong magnetic order, or give one to a crystal that really has none."], "values": {"has_imaginary_modes": false, "highest_frequency_cm-1": 688, "optical_frequencies_at_gamma_cm-1": [156, 166, 166, 206, 206, 207, 208, 215, 215, 216, 221, 263, 267, 273, 273, 278, 278, 287, 287, 287, 302, 314, 316, 316, 323, 325, 329, 334, 334, 340, 347, 363, 364, 364, 367, 367, 372, 374, 375, 377, 377, 381, 382, 382, 388, 401, 401, 410, 413, 416, 417, 419, 419, 419, 420, 420, 420, 423, 425, 425, 437, 437, 437, 446, 446, 446, 447, 454, 454, 454, 455, 456, 456, 461, 486, 495, 495, 498, 500, 500, 502, 504, 545, 545, 547, 580, 580, 587, 598, 603, 603, 627, 629], "highest_longitudinal_frequency_at_gamma_cm-1": 685, "frequencies_at_zone_boundary_cm-1": {"X": [110, 110, 115, 115, 153, 163, 183, 190, 199, 208, 210, 218, 237, 243, 253, 256, 262, 266, 266, 271, 282, 286, 299, 304, 305, 307, 314, 315, 316, 319, 340, 343, 346, 347, 356, 357, 364, 364, 379, 386, 387, 388, 390, 390, 398, 398, 398, 403, 403, 405, 406, 407, 408, 408, 408, 412, 416, 421, 422, 423, 424, 425, 430, 430, 436, 439, 440, 440, 441, 450, 450, 456, 458, 460, 460, 463, 482, 484, 488, 488, 525, 525, 527, 527, 533, 534, 535, 536, 560, 561, 609, 613, 625, 628, 678, 680], "M": [129, 129, 140, 140, 151, 156, 171, 171, 186, 186, 230, 236, 236, 249, 256, 258, 271, 271, 284, 284, 288, 289, 292, 294, 295, 296, 302, 302, 302, 304, 309, 309, 354, 354, 364, 364, 373, 379, 381, 385, 388, 389, 391, 391, 399, 399, 402, 406, 406, 408, 410, 410, 410, 411, 412, 412, 415, 418, 419, 422, 423, 423, 425, 430, 433, 434, 437, 437, 442, 445, 449, 449, 450, 454, 455, 455, 492, 492, 492, 497, 514, 518, 524, 524, 542, 542, 551, 551, 562, 562, 564, 565, 661, 661, 682, 688], "Z": [157, 157, 189, 199, 199, 214, 214, 223, 249, 249, 258, 263, 266, 267, 267, 273, 273, 273, 278, 278, 286, 286, 306, 308, 316, 316, 316, 324, 325, 326, 335, 336, 337, 347, 347, 352, 355, 360, 360, 360, 362, 362, 363, 370, 370, 372, 372, 372, 372, 373, 380, 380, 383, 400, 400, 410, 413, 413, 413, 420, 420, 421, 421, 425, 442, 448, 452, 454, 454, 457, 457, 461, 461, 462, 495, 495, 501, 501, 509, 521, 521, 551, 562, 572, 573, 573, 577, 577, 586, 587, 587, 592, 593, 598, 607, 625], "A": [159, 159, 187, 202, 202, 218, 235, 235, 238, 243, 244, 245, 245, 253, 254, 254, 272, 272, 273, 276, 285, 285, 291, 292, 292, 292, 322, 325, 329, 329, 330, 330, 369, 379, 379, 386, 386, 386, 388, 388, 390, 390, 390, 390, 390, 391, 391, 392, 392, 392, 394, 396, 396, 398, 398, 399, 401, 403, 404, 404, 413, 413, 420, 421, 426, 426, 432, 438, 438, 438, 439, 440, 440, 440, 471, 472, 483, 483, 486, 486, 543, 543, 546, 546, 549, 552, 553, 557, 604, 610, 619, 619, 624, 626, 626, 632], "R": [160, 161, 186, 196, 202, 214, 234, 241, 248, 250, 253, 256, 261, 261, 267, 269, 272, 272, 280, 281, 285, 286, 292, 292, 294, 295, 296, 297, 330, 333, 335, 345, 346, 355, 356, 361, 363, 366, 366, 367, 368, 368, 372, 372, 382, 389, 390, 391, 394, 401, 402, 402, 402, 403, 404, 405, 405, 407, 409, 410, 412, 413, 414, 418, 428, 429, 432, 432, 460, 462, 463, 468, 470, 473, 485, 485, 485, 487, 489, 490, 526, 527, 530, 531, 578, 582, 582, 585, 592, 594, 596, 600, 614, 616, 622, 627]}, "dispersion_cm-1": {"(ζ, 0, 0)": {"ζ = 0": [0, 0, 0, 156, 166, 168, 206, 207, 207, 208, 215, 215, 216, 221, 263, 267, 273, 273, 278, "…", 603, 603, 627, 629, 685], "ζ = 1/4*": [59, 59, 86, 149, 152, 169, 189, 195, 206, 209, 217, 224, 226, 243, 247, "…", 608, 614, 630, 655, 686], "ζ = 1/2": [110, 110, 115, 115, 153, 163, 183, 190, 199, 208, 210, 218, 237, 243, 253, "…", 613, 625, 628, 678, 680]}, "(ζ, ζ, 0)": {"ζ = 0": [0, 0, 0, 156, 166, 168, 206, 207, 207, 208, 215, 215, 216, 221, 263, 267, 273, 273, 278, "…", 603, 603, 627, 629, 685], "ζ = 1/4*": [70, 84, 126, 149, 151, 163, 182, 183, 199, 207, 208, 230, 232, 243, 259, "…", 585, 635, 649, 663, 688], "ζ = 1/2": [129, 129, 140, 140, 151, 156, 171, 171, 186, 186, 230, 236, 236, 249, 256, 258, 271, 271, 284, 284, 288, "…", 564, 565, 661, 661, 682, 688]}, "(0, 0, ζ)": {"ζ = 0": [0, 0, 0, 157, 166, 166, 206, 206, 208, 208, 215, 215, 216, 221, 263, 267, 273, 273, 278, 278, 287, 287, 287, "…", 598, 603, 603, 627, 629, 676], "ζ = 1/4*": [112, 112, 159, 172, 172, 178, 214, 214, 223, 226, 230, 230, 249, 260, 268, 273, 273, 273, 274, 277, 277, "…", 598, 606, 606, 617, 627, 661], "ζ = 1/2": [157, 157, 189, 199, 199, 214, 214, 223, 249, 249, 258, 263, 266, 267, 267, 273, 273, 273, 278, 278, 286, 286, "…", 592, 593, 598, 607, 625]}}, "density_of_states": {"bin_width_cm-1": 40, "percent_of_modes": [0, 0, 1, 2, 4, 5, 8, 10, 6, 15, 20, 9, 4, 6, 5, 3, 2, 0]}, "mean_frequency_cm-1": 388, "mean_frequency_by_element_cm-1": {"Mg": 349, "Zn": 186, "Ni": 230, "O": 445}, "debye_temperature_of_the_mean_frequency_K": 745, "widest_gap_cm-1": 0, "zero_point_energy_meV_per_atom": 72.2, "vibrational_free_energy_meV_per_atom": {"50 K": 72, "100 K": 72, "200 K": 67, "298 K": 56, "600 K": -14, "1000 K": -162}, "vibrational_entropy_J_per_K_mol_atoms": {"50 K": 0.2, "100 K": 1.6, "200 K": 7.8, "298 K": 14.3, "600 K": 29.1, "1000 K": 41.3}, "isochoric_heat_capacity_J_per_K_mol_atoms": {"50 K": 0.6, "100 K": 4.5, "200 K": 13.7, "298 K": 18.6, "600 K": 23.1, "1000 K": 24.2}, "isochoric_specific_heat_at_298_K_J_per_g_K": 0.826, "mean_on_site_force_constant_N_per_m": {"Mg": 190, "Zn": 156, "Ni": 207, "O": 197}, "rms_displacement_along_one_axis_at_298_K_Å": {"Mg": 0.063, "Zn": 0.066, "Ni": 0.058, "O": 0.063}, "rms_displacement_along_one_axis_at_0_K_Å": {"Mg": 0.047, "Zn": 0.039, "Ni": 0.037, "O": 0.051}, "rms_displacement_by_axis_at_298_K_Å": {"Mg": {"c": 0.063, "perpendicular to c": 0.063}, "Zn": {"c": 0.064, "perpendicular to c": 0.067}, "Ni": {"c": 0.058, "perpendicular to c": 0.059}, "O": {"c": 0.063, "perpendicular to c": 0.063}}}, "structure": {"cell": {"a": 8.413, "c": 4.208}, "sites": [["Mg", "2e", 0, 0.5, 0.5], ["Mg", "4k", 0.2505, 0.2505, 0.5], ["Mg", "4l", 0.2501, 0, 0], ["Mg", "4n", 0.251, 0.5, 0], ["Zn", "1b", 0, 0, 0.5], ["Ni", "1d", 0.5, 0.5, 0.5], ["O", "1a", 0, 0, 0], ["O", "1c", 0.5, 0.5, 0], ["O", "2f", 0, 0.5, 0], ["O", "4j", 0.25, 0.25, 0], ["O", "4m", 0.2532, 0, 0.5], ["O", "4o", 0.2492, 0.5, 0.5]], "relaxed_in": "r²SCAN+U (U = 2.4 eV on Ni)", "starting_structure": "a calculated one from the Materials Project"}, "ground_state": {"method": "r²SCAN+U", "program": "dft", "energy_above_hull_meV_per_atom": 7, "magnetic_order": "antiferromagnetic"}, "notes_on_the_results": {"notes": ["The zone's boundary is listed only where a wave doubles the cell. The softest mode there has 40% of its kinetic energy on Mg, 34% on Zn and 26% on O, and moves the atoms mostly perpendicular to c. Zn moves furthest.", "The spectrum has no gap wider than 6 cm⁻¹.", "The forces are those of its calculated antiferromagnetic order at 0 K."]}, "run_times": {"this_property": ["r²SCAN+U single point, 144 runs (spin-polarised): from 17 s (64 atoms, 16 k-points) to 3.2 min (128 atoms, 8 k-points) on 16 vCPUs, summing to 3.1 h.", "PBEsol+U single point (64 atoms, 16 k-points, spin-polarised): 27 s on 4 vCPUs (Intel Xeon).", "PBEsol+U single point (64 atoms, 90 k-points, spin-polarised): 38 s on 16 vCPUs (Intel Xeon).", "PBEsol+U relaxation (64 atoms, 16 k-points, spin-polarised, 5 steps): 19 s on 16 vCPUs (Intel Xeon).", "PBEsol+U single point with band energies, 3 runs (64 atoms, 90 k-points, spin-polarised): from 34 s (bands at 9 k-points) to 81 s (bands at 51 k-points) on 16 vCPUs (Intel Xeon), summing to 2.9 min.", "PBEsol+U DFPT permittivity and Born charges with their ground state (64 atoms, 16 k-points, further k-points of its own for the field's response, spin-polarised): 63 s on 16 vCPUs (Intel Xeon).", "phonopy, phonon spectrum and thermal properties from given force constants (32 atoms): 7 s on 4 vCPUs (AMD EPYC).", "phonopy, phonon density of states from given force constants (32 atoms): 3 s on 4 vCPUs (AMD EPYC).", "phonopy, phonon dispersion from given force constants (32 atoms): 3 s on 4 vCPUs (AMD EPYC).", "Together these used 51 vCPU-hours."]}}